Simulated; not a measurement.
{"formula": "Sr2GaSnP", "space_group": "P2_1/m", "property": "Bader charges", "method": {"name": "r²SCAN+rVV10, with Bader's analysis of the density", "program": "our DFT code", "known_error": "In our tests on over 100 crystals, our DFT code's and VASP's mean charges of an element differed by 0.01 e in the median, and by about 0.3 e at most, in perchlorates, where our DFT code's match a calculation with all the electrons."}, "notes": ["A Bader charge is not an oxidation state: in a salt it's usually smaller, and in an alloy it also counts how the atoms share the space.", "Our own script averages the atoms' charges, and gives any maximum of the density on a bond between two like atoms of a non-metal or metalloid to those atoms.", "Electrons between the atoms, as in an electride, count as an atom's unless the density has a maximum there.", "The values leave out spin–orbit coupling."], "caution": "The crystal's structure or ground state is in some doubt; see the notes after the results.", "structure": {"cell": {"a": 7.545, "b": 4.436, "c": 9.448, "beta": 107.2}, "sites": [["Sr", "2e", 0.1908, 0.25, 0.3956], ["Sr", "2e", 0.2323, 0.25, 0.9743], ["Ga", "2e", 0.5151, 0.25, 0.7381], ["Sn", "2e", 0.6882, 0.25, 0.3001], ["P", "2e", 0.8304, 0.25, 0.8244]], "relaxed_in": "r²SCAN+rVV10", "starting_structure": "a calculated one from the Open Quantum Materials Database"}, "values": {"mean_charges_e": {"Sr": 1.42, "Ga": -0.1, "Sn": -1.12, "P": -1.62}, "mean_basin_volumes_Å3": {"Sr": 21.3, "Ga": 24.8, "Sn": 48.2, "P": 35.5}}, "ground_state": {"method": "r²SCAN+rVV10", "program": "our DFT code", "energy_above_hull_meV_per_atom": 22, "magnetic_order": "none"}, "notes_on_the_results": {"notes": ["The remaining notes are on the crystal's structure and ground state.", "The ground state's bands, in r²SCAN+rVV10, touch or overlap only slightly, and that functional can close a real gap."]}, "run_times": {"this_property": ["Our DFT code, r²SCAN+rVV10 single point with Bader charges (10 atoms, 288 k-points): 18 s on 16 vCPUs (AMD EPYC)."]}}